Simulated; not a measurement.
{"formula": "CsSrScF6", "space_group": "Imma", "property": "band gap", "method": {"name": "HSE06, without phonons or spin–orbit coupling, but for the values that name the coupling", "program": "dft"}, "notes": ["Coordinates of k are in the reciprocal axes of the conventional cell."], "structure": {"cell": {"a": 7.801, "b": 8.119, "c": 10.629}, "sites": [["Cs", "4e", 0, 0.25, 0.6011], ["Sr", "4a", 0, 0, 0], ["Sc", "4c", 0.25, 0.25, 0.25], ["F", "4e", 0, 0.25, 0.194], ["F", "4e", 0, 0.25, 0.8877], ["F", "16j", 0.2277, 0.0766, 0.3818]], "relaxed_in": "r²SCAN", "starting_structure": "a calculated one from the Alexandria database"}, "values": {"band_gap_eV": 8.44, "gap_type": "indirect, but nearly direct", "valence_top_at": "zone-boundary point k = (0, 0, 1)", "conduction_bottom_at": "Γ", "least_direct_gap_eV": 8.45, "least_direct_gap_at": "Γ", "band_gap_with_spin_orbit_eV": 8.44}, "ground_state": {"method": "r²SCAN", "program": "dft", "energy_above_hull_meV_per_atom": 51, "band_gap_eV": 6.94, "magnetic_order": "none"}, "notes_on_the_results": {"notes": ["Spin–orbit coupling doesn't change the gap in r²SCAN on this structure, and so is taken not to change HSE06's."], "on_the_method": {"known_error": "In our tests on 19 halides to which it gave over 6 eV, HSE06 was 2 eV narrower than the measured gap on average."}}, "run_times": {"this_property": ["HSE06 single point with band energies (18 atoms, 16 k-points, bands at 3 k-points): 17 s on 16 vCPUs (AMD EPYC).", "r²SCAN+SOC single point with band energies (18 atoms, 3×3×3 k-mesh, with a search for the band edges over many further k-points): 21 s on 16 vCPUs (Intel Xeon).", "Together these used 10 vCPU-minutes.", "Of these, the runs added for a study of the band edges with spin–orbit coupling (methods run: r²SCAN+SOC) used 5.6 vCPU-minutes.", "A calculation may also rest on runs that weren't added for it."]}}